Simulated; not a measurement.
{"material": "amorphous Tm₂O₃ on GaN", "family": "amorphous insulators on GaN and silicon carbide", "design": {"channel": "GaN", "host": "Tm", "guest": null, "share": 0.5, "nitrogen": 0}, "what": "one periodic stack of amorphous Tm₂O₃ and GaN(0001), with two interfaces", "formula": "Ga120Tm42H18N120O72", "method": "Quenched from the melt with the learned potential PET-MAD, and partly relaxed in r²SCAN (our DFT code) with the channel's inner planes held. The barriers use this stack's line-up, HSE06 edges for the channel, and dielectric-dependent PBE0 edges for the vibrating glass. The channel is two mirrored halves, whose backs are capped with hydrogen and face each other across a gap.", "check_against_measurements": {"summary": "Barriers for holes were compared with 18 photoemission values from three groups, mostly of simple oxides on GaN. A change of insulator within one group's values was 0.63 eV off, against 1.03 eV for predicting no change, but among the metal oxides alone it was hardly better than predicting no change. Barriers for electrons failed the same check (1.6 eV off, no better than no change), and oxynitrides, the interface's own dipole and the other properties are unchecked.", "properties": {"barrier for holes": {"bar": "missed, with an error in a change of 0.63 eV, where 0.5 was allowed and predicting no change gives 1.03", "least_change_taken_as_resolved": "0.65 eV"}}, "failed": {"barrier for electrons": "an error in a change of 1.63 eV, against a bar of 0.50 and 1.60 for predicting no change"}}, "known_limit": "Against 12 measured cases on GaN and SiC, ten of this method's conduction edges were within about 0.8 eV, as often high as low. MgO's was about 3 eV too low, and that of an oxide of Al and Ti 1.5 eV too high. So a change in the barrier for electrons between insulators was no better than predicting none. Where our DFT code holds a lanthanide's 4f shell in the core, it uses pslibrary's PAW files with an added f projector. That projector was set by agreement with VASP, so a repeat in VASP isn't wholly independent.", "caveats": ["The learned potential treated Tm as Lu. DFT has Tm with its 4f shell in the core, so the edges leave out any 4f levels.", "By our own rule, a cell is partly crystallised if its cations' strongest Bragg peak is over half a perfect crystal's. Glassy ones have 0.15 to 0.4 of it, and some lie between.", "The hybrid's gaps of these glasses can miss those of real films by about 2 eV either way. Silica's is 9.9 eV against a measured 8.9 (Afanas'ev and Stesmans, 2000), and MgO's barriers on GaN are 2.3 eV for holes and 0.1 for electrons, against a measured 1.2 and 2.8 (Supardan and colleagues, 2019)."], "quench_ps": 13.8, "partly_crystallised": false, "strongest_bragg_peak_of_the_cations": 0.353, "barriers_ev": {"electrons": 1.308, "holes": 1.198}, "r2scan_gap_at_one_k_point_ev": 2.422, "largest_force_left_ev_angstrom": 0.1, "structure_from_learned_potential": {"lattice_angstrom": [[9.567, 5.524, 0.0], [-9.567, 5.524, 0.0], [0.0, 0.0, 45.207]], "sites_fractional": [["Ga", 0.008, 0.5055, 0.6186], ["Ga", 0.1702, 0.8374, 0.6215], ["Ga", 0.0029, 0.0033, 0.6206], ["Ga", 0.1681, 0.337, 0.6203], ["Ga", 0.3371, 0.6717, 0.6204], ["Ga", 0.3356, 0.169, 0.6203], ["Ga", 0.5024, 0.5044, 0.6198], ["Ga", 0.6704, 0.838, 0.62], ["Ga", 0.5026, 0.0047, 0.6206], ["Ga", 0.6704, 0.3383, 0.6178], ["Ga", 0.8363, 0.6706, 0.6203], ["Ga", 0.8363, 0.1755, 0.6204], ["N", 0.173, 0.6743, 0.6061], ["N", 0.3348, 0.0028, 0.6066], ["N", 0.1692, 0.1695, 0.6067], ["N", 0.3356, 0.5043, 0.6065], ["N", 0.5036, 0.8375, 0.6065], ["N", 0.5006, 0.3366, 0.6062], ["N", 0.6688, 0.6705, 0.6062], ["N", 0.837, 0.0062, 0.6071], ["N", 0.6681, 0.1694, 0.6058], ["N", 0.8394, 0.506, 0.6057], ["N", 0.0044, 0.8378, 0.6067], ["N", 0.0035, 0.3364, 0.6054], ["Ga", 0.1679, 0.6682, 0.563], ["Ga", 0.3333, 1.0, 0.5633], ["Ga", 0.167, 0.1669, 0.5633], ["Ga", 0.3335, 0.5006, 0.5632], ["Ga", 0.5004, 0.8338, 0.5632], ["Ga", 0.4995, 0.3335, 0.5628], ["Ga", 0.667, 0.6672, 0.563], ["Ga", 0.834, 0.0009, 0.5634], ["Ga", 0.6668, 0.1664, 0.5628], ["Ga", 0.8345, 0.5013, 0.5627], ["Ga", 0.001, 0.834, 0.5634], ["Ga", 0.0005, 0.3333, 0.5627], ["N", 0.0, 0.5, 0.549], ["N", 0.1667, 0.8333, 0.549], ["N", 0.0, 0.0, 0.549], ["N", 0.1667, 0.3333, 0.549], ["N", 0.3333, 0.6667, 0.549], ["N", 0.3333, 0.1667, 0.549], ["N", 0.5, 0.5, 0.549], ["N", 0.6667, 0.8333, 0.549], ["N", 0.5, 0.0, 0.549], ["N", 0.6667, 0.3333, 0.549], ["N", 0.8333, 0.6667, 0.549], ["N", 0.8333, 0.1667, 0.549], ["Ga", 0.0, 0.5, 0.5057], ["Ga", 0.1667, 0.8333, 0.5057], ["Ga", 0.0, 0.0, 0.5057], ["Ga", 0.1667, 0.3333, 0.5057], ["Ga", 0.3333, 0.6667, 0.5057], ["Ga", 0.3333, 0.1667, 0.5057], ["Ga", 0.5, 0.5, 0.5057], ["Ga", 0.6667, 0.8333, 0.5057], ["Ga", 0.5, 0.0, 0.5057], ["Ga", 0.6667, 0.3333, 0.5057], ["Ga", 0.8333, 0.6667, 0.5057], ["Ga", 0.8333, 0.1667, 0.5057], ["N", 0.1667, 0.6667, 0.4916], ["N", 0.3333, 1.0, 0.4916], ["N", 0.1667, 0.1667, 0.4916], ["N", 0.3333, 0.5, 0.4916], ["N", 0.5, 0.8333, 0.4916], ["N", 0.5, 0.3333, 0.4916], ["N", 0.6667, 0.6667, 0.4916], ["N", 0.8333, 1.0, 0.4916], ["N", 0.6667, 0.1667, 0.4916], ["N", 0.8333, 0.5, 0.4916], ["N", 0.0, 0.8333, 0.4916], ["N", 1.0, 0.3333, 0.4916], ["Ga", 0.1667, 0.6667, 0.4483], ["Ga", 0.3333, 1.0, 0.4483], ["Ga", 0.1667, 0.1667, 0.4483], ["Ga", 0.3333, 0.5, 0.4483], ["Ga", 0.5, 0.8333, 0.4483], ["Ga", 0.5, 0.3333, 0.4483], ["Ga", 0.6667, 0.6667, 0.4483], ["Ga", 0.8333, 1.0, 0.4483], ["Ga", 0.6667, 0.1667, 0.4483], ["Ga", 0.8333, 0.5, 0.4483], ["Ga", 0.0, 0.8333, 0.4483], ["Ga", 1.0, 0.3333, 0.4483], ["N", 0.0, 0.5, 0.4341], ["N", 0.1667, 0.8333, 0.4341], ["N", 0.0, 0.0, 0.4341], ["N", 0.1667, 0.3333, 0.4341], ["N", 0.3333, 0.6667, 0.4341], ["N", 0.3333, 0.1667, 0.4341], ["N", 0.5, 0.5, 0.4341], ["N", 0.6667, 0.8333, 0.4341], ["N", 0.5, 0.0, 0.4341], ["N", 0.6667, 0.3333, 0.4341], ["N", 0.8333, 0.6667, 0.4341], ["N", 0.8333, 0.1667, 0.4341], ["Ga", 0.0, 0.5, 0.3908], ["Ga", 0.1667, 0.8333, 0.3908], ["Ga", 0.0, 0.0, 0.3908], ["Ga", 0.1667, 0.3333, 0.3908], ["Ga", 0.3333, 0.6667, 0.3908], ["Ga", 0.3333, 0.1667, 0.3908], ["Ga", 0.5, 0.5, 0.3908], ["Ga", 0.6667, 0.8333, 0.3908], ["Ga", 0.5, 0.0, 0.3908], ["Ga", 0.6667, 0.3333, 0.3908], ["Ga", 0.8333, 0.6667, 0.3908], ["Ga", 0.8333, 0.1667, 0.3908], ["N", 0.1667, 0.6667, 0.3767], ["N", 0.3333, 1.0, 0.3767], ["N", 0.1667, 0.1667, 0.3767], ["N", 0.3333, 0.5, 0.3767], ["N", 0.5, 0.8333, 0.3767], ["N", 0.5, 0.3333, 0.3767], ["N", 0.6667, 0.6667, 0.3767], ["N", 0.8333, 1.0, 0.3767], ["N", 0.6667, 0.1667, 0.3767], ["N", 0.8333, 0.5, 0.3767], ["N", 0.0, 0.8333, 0.3767], ["N", 1.0, 0.3333, 0.3767], ["H", 0.3333, 1.0, 0.3541], ["H", 0.1667, 0.1667, 0.3541], ["H", 0.3333, 0.5, 0.3541], ["H", 0.5, 0.8333, 0.3541], ["H", 0.6667, 0.6667, 0.3541], ["H", 0.6667, 0.1667, 0.3541], ["H", 0.8333, 0.5, 0.3541], ["H", 0.0, 0.8333, 0.3541], ["H", 1.0, 0.3333, 0.3541], ["Ga", 0.9958, 0.4951, 0.0003], ["Ga", 0.1574, 0.8309, 0.0006], ["Ga", 0.9925, 0.0008, 0.9989], ["Ga", 0.1635, 0.3342, 0.9992], ["Ga", 0.3289, 0.6685, 0.9993], ["Ga", 0.3256, 0.1616, 0.999], ["Ga", 0.4947, 0.5012, 0.002], ["Ga", 0.6606, 0.8272, 0.9998], ["Ga", 0.4959, 0.9965, 0.9988], ["Ga", 0.6619, 0.3321, 0.008], ["Ga", 0.8243, 0.6671, 0.0024], ["Ga", 0.8262, 0.1615, 0.9988], ["N", 0.1594, 0.6652, 0.0143], ["N", 0.3286, 0.9971, 0.0133], ["N", 0.1624, 0.1669, 0.0137], ["N", 0.3264, 0.5006, 0.0143], ["N", 0.496, 0.8319, 0.0143], ["N", 0.4928, 0.3293, 0.0143], ["N", 0.6595, 0.6638, 0.0164], ["N", 0.8263, 0.9966, 0.0141], ["N", 0.6616, 0.1642, 0.014], ["N", 0.8301, 0.4994, 0.0148], ["N", 0.9939, 0.8348, 0.0143], ["N", 0.9938, 0.328, 0.0137], ["Ga", 0.1665, 0.6669, 0.0574], ["Ga", 0.3331, 0.9997, 0.0569], ["Ga", 0.1658, 0.1667, 0.057], ["Ga", 0.3317, 0.5003, 0.0574], ["Ga", 0.4996, 0.8327, 0.0571], ["Ga", 0.4972, 0.3326, 0.0583], ["Ga", 0.6658, 0.6671, 0.0585], ["Ga", 0.8327, 0.9992, 0.0571], ["Ga", 0.6664, 0.1641, 0.0581], ["Ga", 0.8351, 0.5016, 0.0585], ["Ga", 0.0, 0.8347, 0.0575], ["Ga", 0.9994, 0.3322, 0.0571], ["N", 0.0, 0.5, 0.0716], ["N", 0.1667, 0.8333, 0.0716], ["N", 0.0, 0.0, 0.0716], ["N", 0.1667, 0.3333, 0.0716], ["N", 0.3333, 0.6667, 0.0716], ["N", 0.3333, 0.1667, 0.0716], ["N", 0.5, 0.5, 0.0716], ["N", 0.6667, 0.8333, 0.0716], ["N", 0.5, 0.0, 0.0716], ["N", 0.6667, 0.3333, 0.0716], ["N", 0.8333, 0.6667, 0.0716], ["N", 0.8333, 0.1667, 0.0716], ["Ga", 0.0, 0.5, 0.1149], ["Ga", 0.1667, 0.8333, 0.1149], ["Ga", 0.0, 0.0, 0.1149], ["Ga", 0.1667, 0.3333, 0.1149], ["Ga", 0.3333, 0.6667, 0.1149], ["Ga", 0.3333, 0.1667, 0.1149], ["Ga", 0.5, 0.5, 0.1149], ["Ga", 0.6667, 0.8333, 0.1149], ["Ga", 0.5, 0.0, 0.1149], ["Ga", 0.6667, 0.3333, 0.1149], ["Ga", 0.8333, 0.6667, 0.1149], ["Ga", 0.8333, 0.1667, 0.1149], ["N", 0.1667, 0.6667, 0.1291], ["N", 0.3333, 1.0, 0.1291], ["N", 0.1667, 0.1667, 0.1291], ["N", 0.3333, 0.5, 0.1291], ["N", 0.5, 0.8333, 0.1291], ["N", 0.5, 0.3333, 0.1291], ["N", 0.6667, 0.6667, 0.1291], ["N", 0.8333, 1.0, 0.1291], ["N", 0.6667, 0.1667, 0.1291], ["N", 0.8333, 0.5, 0.1291], ["N", 0.0, 0.8333, 0.1291], ["N", 1.0, 0.3333, 0.1291], ["Ga", 0.1667, 0.6667, 0.1724], ["Ga", 0.3333, 1.0, 0.1724], ["Ga", 0.1667, 0.1667, 0.1724], ["Ga", 0.3333, 0.5, 0.1724], ["Ga", 0.5, 0.8333, 0.1724], ["Ga", 0.5, 0.3333, 0.1724], ["Ga", 0.6667, 0.6667, 0.1724], ["Ga", 0.8333, 1.0, 0.1724], ["Ga", 0.6667, 0.1667, 0.1724], ["Ga", 0.8333, 0.5, 0.1724], ["Ga", 0.0, 0.8333, 0.1724], ["Ga", 1.0, 0.3333, 0.1724], ["N", 0.0, 0.5, 0.1865], ["N", 0.1667, 0.8333, 0.1865], ["N", 0.0, 0.0, 0.1865], ["N", 0.1667, 0.3333, 0.1865], ["N", 0.3333, 0.6667, 0.1865], ["N", 0.3333, 0.1667, 0.1865], ["N", 0.5, 0.5, 0.1865], ["N", 0.6667, 0.8333, 0.1865], ["N", 0.5, 0.0, 0.1865], ["N", 0.6667, 0.3333, 0.1865], ["N", 0.8333, 0.6667, 0.1865], ["N", 0.8333, 0.1667, 0.1865], ["Ga", 0.0, 0.5, 0.2298], ["Ga", 0.1667, 0.8333, 0.2298], ["Ga", 0.0, 0.0, 0.2298], ["Ga", 0.1667, 0.3333, 0.2298], ["Ga", 0.3333, 0.6667, 0.2298], ["Ga", 0.3333, 0.1667, 0.2298], ["Ga", 0.5, 0.5, 0.2298], ["Ga", 0.6667, 0.8333, 0.2298], ["Ga", 0.5, 0.0, 0.2298], ["Ga", 0.6667, 0.3333, 0.2298], ["Ga", 0.8333, 0.6667, 0.2298], ["Ga", 0.8333, 0.1667, 0.2298], ["N", 0.1667, 0.6667, 0.244], ["N", 0.3333, 1.0, 0.244], ["N", 0.1667, 0.1667, 0.244], ["N", 0.3333, 0.5, 0.244], ["N", 0.5, 0.8333, 0.244], ["N", 0.5, 0.3333, 0.244], ["N", 0.6667, 0.6667, 0.244], ["N", 0.8333, 1.0, 0.244], ["N", 0.6667, 0.1667, 0.244], ["N", 0.8333, 0.5, 0.244], ["N", 0.0, 0.8333, 0.244], ["N", 1.0, 0.3333, 0.244], ["H", 0.3333, 1.0, 0.2665], ["H", 0.1667, 0.1667, 0.2665], ["H", 0.3333, 0.5, 0.2665], ["H", 0.5, 0.8333, 0.2665], ["H", 0.6667, 0.6667, 0.2665], ["H", 0.6667, 0.1667, 0.2665], ["H", 0.8333, 0.5, 0.2665], ["H", 0.0, 0.8333, 0.2665], ["H", 1.0, 0.3333, 0.2665], ["O", 0.5043, 0.1796, 0.7167], ["O", 0.9127, 0.4925, 0.7821], ["O", 0.6797, 0.3526, 0.6581], ["O", 0.1815, 0.3379, 0.6609], ["O", 0.7823, 0.1102, 0.7765], ["O", 0.5096, 0.4277, 0.9047], ["Tm", 0.3333, 0.5023, 0.6878], ["Tm", 0.6196, 0.9686, 0.8121], ["O", 0.3553, 0.3452, 0.712], ["Tm", 0.1746, 0.1789, 0.6881], ["O", 0.6771, 0.8497, 0.6616], ["O", 0.8042, 0.6691, 0.835], ["Tm", 0.4732, 0.7187, 0.872], ["O", 0.7007, 0.5902, 0.7783], ["O", 0.3068, 0.68, 0.9594], ["O", 0.5554, 0.3599, 0.8345], ["O", 0.2512, 0.668, 0.7899], ["Tm", 0.6557, 0.9547, 0.9326], ["O", 0.6528, 0.769, 0.8993], ["Tm", 0.4679, 0.0287, 0.8762], ["Tm", 0.8576, 0.5849, 0.7464], ["O", 0.4848, 0.0301, 0.7886], ["O", 0.589, 0.8105, 0.7785], ["Tm", 0.9685, 0.6731, 0.8703], ["Tm", 0.8238, 0.903, 0.871], ["Tm", 0.0624, 0.5224, 0.813], ["O", 0.8295, 0.0639, 0.899], ["Tm", 0.7426, 0.4654, 0.8103], ["O", 0.3421, 0.6753, 0.6621], ["O", 0.3425, 0.0441, 0.8434], ["Tm", 0.4115, 0.1841, 0.8064], ["O", 0.8067, 0.6556, 0.9624], ["O", 0.8355, 0.6898, 0.6603], ["O", 0.0104, 0.1625, 0.7191], ["O", 0.4888, 0.4949, 0.9621], ["O", 0.3955, 0.5453, 0.8382], ["O", 0.0022, 0.876, 0.8907], ["O", 0.1724, 0.0062, 0.7121], ["O", 0.0675, 0.3561, 0.8403], ["Tm", 0.3464, 0.3372, 0.9349], ["Tm", 0.5155, 0.8543, 0.6882], ["Tm", 0.7698, 0.932, 0.7517], ["O", 0.343, 0.8266, 0.7163], ["O", 0.1673, 0.3465, 0.9573], ["O", 0.1707, 0.8361, 0.6636], ["Tm", 0.32, 0.8502, 0.9341], ["O", 0.1982, 0.9777, 0.7947], ["Tm", 0.972, 0.8291, 0.8052], ["O", 0.9895, 0.7948, 0.7584], ["O", 0.8053, 0.574, 0.9036], ["O", 0.3277, 0.5429, 0.9008], ["O", 0.8316, 0.8528, 0.7126], ["O", 0.9885, 0.9932, 0.8377], ["Tm", 0.9961, 0.8268, 0.6903], ["Tm", 0.2926, 0.8623, 0.8114], ["O", 0.1762, 0.1875, 0.9022], ["Tm", 0.274, 0.3908, 0.8039], ["Tm", 0.1346, 0.0358, 0.7569], ["O", 0.598, 0.3105, 0.7757], ["Tm", 0.863, 0.2683, 0.8712], ["O", 0.6619, 0.5046, 0.7164], ["Tm", 0.9561, 0.6358, 0.9388], ["O", 0.3113, 0.1572, 0.9582], ["O", 0.5063, 0.5079, 0.6614], ["O", 0.9719, 0.627, 0.7063], ["O", 0.1347, 0.8303, 0.9586], ["Tm", 0.8487, 0.3798, 0.6821], ["O", 0.8096, 0.1407, 0.9585], ["Tm", 0.6477, 0.6284, 0.932], ["O", 0.6783, 0.0042, 0.718], ["Tm", 0.5216, 0.3358, 0.6857], ["O", 0.6532, 0.8029, 0.9598], ["O", 0.1928, 0.5183, 0.7214], ["O", 0.4437, 0.87, 0.8433], ["Tm", 0.3794, 0.6845, 0.753], ["O", 0.869, 0.4542, 0.8494], ["O", 0.0307, 0.5069, 0.6587], ["Tm", 0.1643, 0.6612, 0.6897], ["O", 0.4752, 0.8745, 0.903], ["O", 0.7899, 0.1125, 0.8384], ["O", 0.8403, 0.1982, 0.6614], ["O", 0.0053, 0.0092, 0.6624], ["O", 0.2486, 0.2425, 0.8373], ["Tm", 0.6449, 0.4027, 0.8779], ["O", 0.0815, 0.3452, 0.7844], ["Tm", 0.2207, 0.3726, 0.8716], ["Tm", 0.1652, 0.5193, 0.9303], ["O", 0.3066, 0.2478, 0.7744], ["O", 0.5022, 0.6759, 0.7135], ["O", 0.6552, 0.8196, 0.8391], ["O", 0.4918, 0.9976, 0.661], ["O", 0.8298, 0.331, 0.7278], ["Tm", 0.1774, 0.0565, 0.8639], ["O", 0.0862, 0.7293, 0.8297], ["O", 0.0381, 0.3474, 0.9009], ["O", 0.9497, 0.997, 0.7796], ["O", 0.3402, 0.1674, 0.662], ["O", 0.995, 0.0196, 0.9581], ["Tm", 0.35, 0.0073, 0.6919], ["O", 0.501, 0.9869, 0.9585], ["O", 0.6538, 0.2191, 0.885], ["O", 0.4249, 0.5338, 0.774], ["O", 0.9872, 0.4879, 0.9596], ["Tm", 0.0153, 0.3359, 0.7412], ["Tm", 0.9577, 0.1513, 0.8108], ["Tm", 0.6371, 0.1645, 0.7506], ["O", 0.1141, 0.6672, 0.9061], ["Tm", 0.9831, 0.1799, 0.9327], ["O", 0.297, 0.997, 0.903], ["Tm", 0.8441, 0.0378, 0.6858], ["Tm", 0.6743, 0.6728, 0.6887], ["Tm", 0.5012, 0.4138, 0.7517], ["Tm", 0.1384, 0.9961, 0.9315], ["Tm", 0.5905, 0.6521, 0.8094]]}, "structure_after_r2scan": {"lattice_angstrom": [[9.567, 5.524, 0.0], [-9.567, 5.524, 0.0], [0.0, 0.0, 45.207]], "sites_fractional": [["Ga", 0.0111, 0.5042, 0.6185], ["Ga", 0.1711, 0.8352, 0.6225], ["Ga", 0.004, 0.0007, 0.621], ["Ga", 0.1694, 0.3352, 0.62], ["Ga", 0.3386, 0.6702, 0.6205], ["Ga", 0.3369, 0.1665, 0.6199], ["Ga", 0.5041, 0.5031, 0.6195], ["Ga", 0.6723, 0.8368, 0.6201], ["Ga", 0.5044, 0.003, 0.6206], ["Ga", 0.674, 0.3373, 0.6172], ["Ga", 0.8392, 0.6698, 0.6208], ["Ga", 0.8383, 0.1741, 0.6203], ["N", 0.1753, 0.6739, 0.6061], ["N", 0.3358, 0.0001, 0.6066], ["N", 0.1704, 0.1674, 0.6065], ["N", 0.3373, 0.5031, 0.6063], ["N", 0.5053, 0.8361, 0.6065], ["N", 0.503, 0.3352, 0.6061], ["N", 0.6714, 0.6695, 0.6063], ["N", 0.8388, 0.0049, 0.607], ["N", 0.6698, 0.1676, 0.6056], ["N", 0.8426, 0.5059, 0.6057], ["N", 0.0065, 0.8364, 0.6068], ["N", 0.005, 0.3349, 0.605], ["Ga", 0.1683, 0.6686, 0.5632], ["Ga", 0.3332, 0.9994, 0.5636], ["Ga", 0.1669, 0.1666, 0.5634], ["Ga", 0.3336, 0.5006, 0.5632], ["Ga", 0.5005, 0.8336, 0.5634], ["Ga", 0.4997, 0.3334, 0.5629], ["Ga", 0.6675, 0.6672, 0.5633], ["Ga", 0.8343, 0.0009, 0.5636], ["Ga", 0.6669, 0.1659, 0.5628], ["Ga", 0.8352, 0.5017, 0.5628], ["Ga", 0.0014, 0.8339, 0.5637], ["Ga", 0.0005, 0.3332, 0.5627], ["N", 0.0, 0.5, 0.549], ["N", 0.1667, 0.8333, 0.549], ["N", 0.0, 0.0, 0.549], ["N", 0.1667, 0.3333, 0.549], ["N", 0.3333, 0.6667, 0.549], ["N", 0.3333, 0.1667, 0.549], ["N", 0.5, 0.5, 0.549], ["N", 0.6667, 0.8333, 0.549], ["N", 0.5, 0.0, 0.549], ["N", 0.6667, 0.3333, 0.549], ["N", 0.8333, 0.6667, 0.549], ["N", 0.8333, 0.1667, 0.549], ["Ga", 0.0, 0.5, 0.5057], ["Ga", 0.1667, 0.8333, 0.5057], ["Ga", 0.0, 0.0, 0.5057], ["Ga", 0.1667, 0.3333, 0.5057], ["Ga", 0.3333, 0.6667, 0.5057], ["Ga", 0.3333, 0.1667, 0.5057], ["Ga", 0.5, 0.5, 0.5057], ["Ga", 0.6667, 0.8333, 0.5057], ["Ga", 0.5, 0.0, 0.5057], ["Ga", 0.6667, 0.3333, 0.5057], ["Ga", 0.8333, 0.6667, 0.5057], ["Ga", 0.8333, 0.1667, 0.5057], ["N", 0.1667, 0.6667, 0.4916], ["N", 0.3333, 1.0, 0.4916], ["N", 0.1667, 0.1667, 0.4916], ["N", 0.3333, 0.5, 0.4916], ["N", 0.5, 0.8333, 0.4916], ["N", 0.5, 0.3333, 0.4916], ["N", 0.6667, 0.6667, 0.4916], ["N", 0.8333, 1.0, 0.4916], ["N", 0.6667, 0.1667, 0.4916], ["N", 0.8333, 0.5, 0.4916], ["N", 0.0, 0.8333, 0.4916], ["N", 1.0, 0.3333, 0.4916], ["Ga", 0.1667, 0.6667, 0.4483], ["Ga", 0.3333, 1.0, 0.4483], ["Ga", 0.1667, 0.1667, 0.4483], ["Ga", 0.3333, 0.5, 0.4483], ["Ga", 0.5, 0.8333, 0.4483], ["Ga", 0.5, 0.3333, 0.4483], ["Ga", 0.6667, 0.6667, 0.4483], ["Ga", 0.8333, 1.0, 0.4483], ["Ga", 0.6667, 0.1667, 0.4483], ["Ga", 0.8333, 0.5, 0.4483], ["Ga", 0.0, 0.8333, 0.4483], ["Ga", 1.0, 0.3333, 0.4483], ["N", 0.0, 0.5, 0.4341], ["N", 0.1667, 0.8333, 0.4341], ["N", 0.0, 0.0, 0.4341], ["N", 0.1667, 0.3333, 0.4341], ["N", 0.3333, 0.6667, 0.4341], ["N", 0.3333, 0.1667, 0.4341], ["N", 0.5, 0.5, 0.4341], ["N", 0.6667, 0.8333, 0.4341], ["N", 0.5, 0.0, 0.4341], ["N", 0.6667, 0.3333, 0.4341], ["N", 0.8333, 0.6667, 0.4341], ["N", 0.8333, 0.1667, 0.4341], ["Ga", 0.0, 0.5, 0.3908], ["Ga", 0.1667, 0.8333, 0.3908], ["Ga", 0.0, 0.0, 0.3908], ["Ga", 0.1667, 0.3333, 0.3908], ["Ga", 0.3333, 0.6667, 0.3908], ["Ga", 0.3333, 0.1667, 0.3908], ["Ga", 0.5, 0.5, 0.3908], ["Ga", 0.6667, 0.8333, 0.3908], ["Ga", 0.5, 0.0, 0.3908], ["Ga", 0.6667, 0.3333, 0.3908], ["Ga", 0.8333, 0.6667, 0.3908], ["Ga", 0.8333, 0.1667, 0.3908], ["N", 0.1667, 0.6667, 0.3767], ["N", 0.3333, 1.0, 0.3767], ["N", 0.1667, 0.1667, 0.3767], ["N", 0.3333, 0.5, 0.3767], ["N", 0.5, 0.8333, 0.3767], ["N", 0.5, 0.3333, 0.3767], ["N", 0.6667, 0.6667, 0.3767], ["N", 0.8333, 1.0, 0.3767], ["N", 0.6667, 0.1667, 0.3767], ["N", 0.8333, 0.5, 0.3767], ["N", 0.0, 0.8333, 0.3767], ["N", 1.0, 0.3333, 0.3767], ["H", 0.3333, 1.0, 0.3541], ["H", 0.1667, 0.1667, 0.3541], ["H", 0.3333, 0.5, 0.3541], ["H", 0.5, 0.8333, 0.3541], ["H", 0.6667, 0.6667, 0.3541], ["H", 0.6667, 0.1667, 0.3541], ["H", 0.8333, 0.5, 0.3541], ["H", 0.0, 0.8333, 0.3541], ["H", 1.0, 0.3333, 0.3541], ["Ga", 0.997, 0.4935, 0.0005], ["Ga", 0.1583, 0.8298, 0.0005], ["Ga", 0.9934, 0.9999, 0.9993], ["Ga", 0.1651, 0.3329, 0.9991], ["Ga", 0.3299, 0.668, 0.9993], ["Ga", 0.3263, 0.1608, 0.9984], ["Ga", 0.4964, 0.4999, 0.0015], ["Ga", 0.6615, 0.8254, 0.0001], ["Ga", 0.4968, 0.9955, 0.9987], ["Ga", 0.6629, 0.3318, 0.0075], ["Ga", 0.8261, 0.6664, 0.0024], ["Ga", 0.8266, 0.1598, 0.9991], ["N", 0.1603, 0.6643, 0.0144], ["N", 0.3295, 0.9963, 0.0132], ["N", 0.1637, 0.166, 0.0138], ["N", 0.3285, 0.5001, 0.0141], ["N", 0.4972, 0.8313, 0.0144], ["N", 0.4934, 0.328, 0.0143], ["N", 0.6606, 0.6619, 0.0164], ["N", 0.8268, 0.9951, 0.0145], ["N", 0.6622, 0.1638, 0.0141], ["N", 0.8315, 0.4984, 0.0149], ["N", 0.9951, 0.8341, 0.0145], ["N", 0.9953, 0.3265, 0.0138], ["Ga", 0.1666, 0.6669, 0.0572], ["Ga", 0.3331, 0.9997, 0.0567], ["Ga", 0.166, 0.1668, 0.0568], ["Ga", 0.3319, 0.5003, 0.0571], ["Ga", 0.4997, 0.8327, 0.057], ["Ga", 0.4971, 0.3324, 0.058], ["Ga", 0.6658, 0.6668, 0.0583], ["Ga", 0.8327, 0.9989, 0.0571], ["Ga", 0.6662, 0.1641, 0.0578], ["Ga", 0.8351, 0.5014, 0.0583], ["Ga", 0.0001, 0.8346, 0.0574], ["Ga", 0.9998, 0.332, 0.0569], ["N", 0.0, 0.5, 0.0716], ["N", 0.1667, 0.8333, 0.0716], ["N", 0.0, 0.0, 0.0716], ["N", 0.1667, 0.3333, 0.0716], ["N", 0.3333, 0.6667, 0.0716], ["N", 0.3333, 0.1667, 0.0716], ["N", 0.5, 0.5, 0.0716], ["N", 0.6667, 0.8333, 0.0716], ["N", 0.5, 0.0, 0.0716], ["N", 0.6667, 0.3333, 0.0716], ["N", 0.8333, 0.6667, 0.0716], ["N", 0.8333, 0.1667, 0.0716], ["Ga", 0.0, 0.5, 0.1149], ["Ga", 0.1667, 0.8333, 0.1149], ["Ga", 0.0, 0.0, 0.1149], ["Ga", 0.1667, 0.3333, 0.1149], ["Ga", 0.3333, 0.6667, 0.1149], ["Ga", 0.3333, 0.1667, 0.1149], ["Ga", 0.5, 0.5, 0.1149], ["Ga", 0.6667, 0.8333, 0.1149], ["Ga", 0.5, 0.0, 0.1149], ["Ga", 0.6667, 0.3333, 0.1149], ["Ga", 0.8333, 0.6667, 0.1149], ["Ga", 0.8333, 0.1667, 0.1149], ["N", 0.1667, 0.6667, 0.1291], ["N", 0.3333, 1.0, 0.1291], ["N", 0.1667, 0.1667, 0.1291], ["N", 0.3333, 0.5, 0.1291], ["N", 0.5, 0.8333, 0.1291], ["N", 0.5, 0.3333, 0.1291], ["N", 0.6667, 0.6667, 0.1291], ["N", 0.8333, 1.0, 0.1291], ["N", 0.6667, 0.1667, 0.1291], ["N", 0.8333, 0.5, 0.1291], ["N", 0.0, 0.8333, 0.1291], ["N", 1.0, 0.3333, 0.1291], ["Ga", 0.1667, 0.6667, 0.1724], ["Ga", 0.3333, 1.0, 0.1724], ["Ga", 0.1667, 0.1667, 0.1724], ["Ga", 0.3333, 0.5, 0.1724], ["Ga", 0.5, 0.8333, 0.1724], ["Ga", 0.5, 0.3333, 0.1724], ["Ga", 0.6667, 0.6667, 0.1724], ["Ga", 0.8333, 1.0, 0.1724], ["Ga", 0.6667, 0.1667, 0.1724], ["Ga", 0.8333, 0.5, 0.1724], ["Ga", 0.0, 0.8333, 0.1724], ["Ga", 1.0, 0.3333, 0.1724], ["N", 0.0, 0.5, 0.1865], ["N", 0.1667, 0.8333, 0.1865], ["N", 0.0, 0.0, 0.1865], ["N", 0.1667, 0.3333, 0.1865], ["N", 0.3333, 0.6667, 0.1865], ["N", 0.3333, 0.1667, 0.1865], ["N", 0.5, 0.5, 0.1865], ["N", 0.6667, 0.8333, 0.1865], ["N", 0.5, 0.0, 0.1865], ["N", 0.6667, 0.3333, 0.1865], ["N", 0.8333, 0.6667, 0.1865], ["N", 0.8333, 0.1667, 0.1865], ["Ga", 0.0, 0.5, 0.2298], ["Ga", 0.1667, 0.8333, 0.2298], ["Ga", 0.0, 0.0, 0.2298], ["Ga", 0.1667, 0.3333, 0.2298], ["Ga", 0.3333, 0.6667, 0.2298], ["Ga", 0.3333, 0.1667, 0.2298], ["Ga", 0.5, 0.5, 0.2298], ["Ga", 0.6667, 0.8333, 0.2298], ["Ga", 0.5, 0.0, 0.2298], ["Ga", 0.6667, 0.3333, 0.2298], ["Ga", 0.8333, 0.6667, 0.2298], ["Ga", 0.8333, 0.1667, 0.2298], ["N", 0.1667, 0.6667, 0.244], ["N", 0.3333, 1.0, 0.244], ["N", 0.1667, 0.1667, 0.244], ["N", 0.3333, 0.5, 0.244], ["N", 0.5, 0.8333, 0.244], ["N", 0.5, 0.3333, 0.244], ["N", 0.6667, 0.6667, 0.244], ["N", 0.8333, 1.0, 0.244], ["N", 0.6667, 0.1667, 0.244], ["N", 0.8333, 0.5, 0.244], ["N", 0.0, 0.8333, 0.244], ["N", 1.0, 0.3333, 0.244], ["H", 0.3333, 1.0, 0.2665], ["H", 0.1667, 0.1667, 0.2665], ["H", 0.3333, 0.5, 0.2665], ["H", 0.5, 0.8333, 0.2665], ["H", 0.6667, 0.6667, 0.2665], ["H", 0.6667, 0.1667, 0.2665], ["H", 0.8333, 0.5, 0.2665], ["H", 0.0, 0.8333, 0.2665], ["H", 1.0, 0.3333, 0.2665], ["O", 0.5075, 0.1817, 0.7175], ["O", 0.9275, 0.4765, 0.7807], ["O", 0.6887, 0.3506, 0.6573], ["O", 0.1859, 0.3337, 0.6601], ["O", 0.7929, 0.1035, 0.7772], ["O", 0.5148, 0.4271, 0.903], ["Tm", 0.3349, 0.4962, 0.6877], ["Tm", 0.6298, 0.9516, 0.8126], ["O", 0.3582, 0.3378, 0.7106], ["Tm", 0.1755, 0.1723, 0.6872], ["O", 0.6807, 0.8464, 0.6614], ["O", 0.781, 0.6244, 0.8419], ["Tm", 0.4702, 0.7061, 0.873], ["O", 0.7618, 0.6174, 0.7833], ["O", 0.3079, 0.6776, 0.9596], ["O", 0.5391, 0.3777, 0.8257], ["O", 0.264, 0.654, 0.7906], ["Tm", 0.6531, 0.9438, 0.9331], ["O", 0.6532, 0.7666, 0.9002], ["Tm", 0.4681, 0.0232, 0.8752], ["Tm", 0.8614, 0.5631, 0.7452], ["O", 0.4972, 0.0204, 0.7888], ["O", 0.5985, 0.798, 0.7788], ["Tm", 0.9683, 0.6648, 0.8698], ["Tm", 0.8206, 0.8998, 0.8707], ["Tm", 0.0705, 0.5044, 0.8135], ["O", 0.8241, 0.0597, 0.9004], ["Tm", 0.7542, 0.4485, 0.8092], ["O", 0.3471, 0.672, 0.6619], ["O", 0.3436, 0.0384, 0.8418], ["Tm", 0.4218, 0.1639, 0.8031], ["O", 0.8113, 0.6526, 0.9627], ["O", 0.8425, 0.6877, 0.6608], ["O", 0.0145, 0.1561, 0.7197], ["O", 0.4946, 0.4854, 0.9618], ["O", 0.3825, 0.5262, 0.8398], ["O", 0.9988, 0.8652, 0.8922], ["O", 0.1786, 0.0044, 0.7106], ["O", 0.0496, 0.335, 0.8416], ["Tm", 0.3483, 0.3362, 0.9332], ["Tm", 0.5194, 0.85, 0.6883], ["Tm", 0.7774, 0.9249, 0.7519], ["O", 0.3484, 0.825, 0.7158], ["O", 0.1692, 0.3434, 0.9575], ["O", 0.1732, 0.8308, 0.6644], ["Tm", 0.3195, 0.8474, 0.9338], ["O", 0.2046, 0.9566, 0.7912], ["Tm", 0.9711, 0.802, 0.8007], ["O", 0.0011, 0.7859, 0.7507], ["O", 0.8066, 0.5606, 0.9037], ["O", 0.3278, 0.5247, 0.9022], ["O", 0.8323, 0.8491, 0.7119], ["O", 0.9826, 0.9477, 0.8364], ["Tm", 0.9985, 0.8157, 0.6939], ["Tm", 0.297, 0.8453, 0.8109], ["O", 0.172, 0.1781, 0.9017], ["Tm", 0.2944, 0.3772, 0.8036], ["Tm", 0.1384, 0.0251, 0.7553], ["O", 0.6156, 0.3062, 0.774], ["Tm", 0.8606, 0.2547, 0.8701], ["O", 0.6673, 0.4984, 0.7162], ["Tm", 0.959, 0.6313, 0.9385], ["O", 0.3108, 0.1554, 0.9579], ["O", 0.51, 0.5038, 0.6609], ["O", 0.9703, 0.6063, 0.7044], ["O", 0.1357, 0.8283, 0.9589], ["Tm", 0.8586, 0.3815, 0.682], ["O", 0.8063, 0.1339, 0.9593], ["Tm", 0.653, 0.6229, 0.9318], ["O", 0.6818, 0.9998, 0.7187], ["Tm", 0.527, 0.3313, 0.6835], ["O", 0.653, 0.7936, 0.9605], ["O", 0.197, 0.5096, 0.7222], ["O", 0.4495, 0.8628, 0.8434], ["Tm", 0.3949, 0.6701, 0.7543], ["O", 0.8796, 0.445, 0.8469], ["O", 0.0417, 0.5029, 0.6581], ["Tm", 0.1712, 0.6562, 0.6903], ["O", 0.4738, 0.8677, 0.903], ["O", 0.8063, 0.0751, 0.8413], ["O", 0.8457, 0.1955, 0.661], ["O", 0.0058, 0.0033, 0.6624], ["O", 0.2058, 0.2124, 0.836], ["Tm", 0.6469, 0.4194, 0.8726], ["O", 0.1009, 0.3335, 0.7859], ["Tm", 0.21, 0.3597, 0.8713], ["Tm", 0.1675, 0.5148, 0.9304], ["O", 0.3136, 0.2281, 0.7731], ["O", 0.5054, 0.6702, 0.7128], ["O", 0.647, 0.792, 0.8401], ["O", 0.4972, 0.9953, 0.6609], ["O", 0.8355, 0.3242, 0.7278], ["Tm", 0.1722, 0.0374, 0.8635], ["O", 0.0856, 0.7148, 0.8281], ["O", 0.034, 0.3427, 0.9011], ["O", 0.9562, 0.9804, 0.7793], ["O", 0.3446, 0.1629, 0.6614], ["O", 0.9952, 0.0176, 0.9588], ["Tm", 0.355, 0.0036, 0.6922], ["O", 0.5009, 0.9832, 0.9586], ["O", 0.6481, 0.2241, 0.8756], ["O", 0.4492, 0.5203, 0.7734], ["O", 0.9893, 0.4835, 0.96], ["Tm", 0.0196, 0.3281, 0.7439], ["Tm", 0.9818, 0.1338, 0.8135], ["Tm", 0.6482, 0.1517, 0.7494], ["O", 0.1206, 0.6646, 0.9065], ["Tm", 0.9802, 0.1768, 0.9333], ["O", 0.2955, 0.9922, 0.902], ["Tm", 0.8481, 0.0353, 0.6859], ["Tm", 0.6778, 0.6684, 0.6884], ["Tm", 0.4964, 0.3831, 0.7486], ["Tm", 0.1355, 0.9921, 0.9313], ["Tm", 0.6009, 0.622, 0.8129]]}, "definitions": "The barrier for holes is the channel's valence edge less the insulator's, and that for electrons is the insulator's conduction edge less the channel's. By our own rule, the glass's valence edge passes over one filled level for every 20 anions, which in oxides usually puts it 0.2 to 0.7 eV under the highest, and with nitrogen can put it further. Its conduction edge passes over up to as many empty levels that are spread over fewer than ten atoms.", "run_times": ["r²SCAN and HSE06 on the channel's crystal in our DFT code (4 atoms): 11 s on 16 vCPUs (Intel Xeon).", "melt, quench and vibrations of the glass with PET-MAD, 6 runs (100 atoms): 1,040 to 2,305 s each on 4 vCPUs (AMD EPYC, Intel Xeon).", "r²SCAN relaxation of the glass in our DFT code, 6 runs (100 atoms): 101 to 878 s each on 16 vCPUs (AMD EPYC, Intel Xeon).", "levels of the glass in our DFT code, once with HSE06 and twice with dielectric-dependent PBE0, 6 runs (100 atoms): 205 to 472 s each on 16 vCPUs (AMD EPYC, Intel Xeon).", "melt and quench of the insulator on the channel with PET-MAD, 10 runs (282 atoms): 677 to 1,463 s each on 16 vCPUs (AMD EPYC, Intel Xeon).", "r²SCAN relaxation of the stack in our DFT code, 10 runs (372 atoms): 335 to 984 s each on 16 vCPUs (AMD EPYC, Intel Xeon)."]}